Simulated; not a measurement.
{"formula": "LaAuSb2", "space_group": "P4/nmm", "property": "the elastic constants, and the bulk, shear and Young's moduli, in a hybrid", "method": {"name": "small strains in a hybrid, starting from the crystal as relaxed in B3LYP", "program": "dft", "run_in": "B3LYP", "as_run": ["There are no elastic constants in B3LYP. A strained cell's energy doesn't fit a stress that is linear in the strain, as happens near an instability. That was in r²SCAN at B3LYP's lattice, where the cells are first relaxed, so none was run in B3LYP."], "in_general": "The crystal is strained slightly along each independent direction, in the hybrid that relaxed it and its own magnetic order. Each cell's atoms are relaxed on a coarse k-mesh, and r²SCAN's change of stress on a fine one corrects for that, except in a magnetic or correlated insulator, or where a strain nearly closes r²SCAN's gap. The moduli are Hill's means at 0 K. The DFT code relaxes the crystal and each strained cell's atoms, and gives the stresses. Our own scripts combine them and fit the constants."}, "values": {"bulk_modulus_in_GPa": null, "shear_modulus_in_GPa": null, "Young's_modulus_in_GPa": null}, "structure": {"origin_choice": 2, "cell": {"a": 4.498, "c": 10.997}, "sites": [["La", "2c", 0.25, 0.25, 0.2546], ["Au", "2a", 0.75, 0.25, 0], ["Sb", "2b", 0.75, 0.25, 0.5], ["Sb", "2c", 0.25, 0.25, 0.831]], "relaxed_in": "B3LYP", "starting_structure": "a measured one from the Crystallography Open Database"}, "notes_on_the_results": {"notes": ["There are no elastic constants in B3LYP. A strained cell's energy doesn't fit a stress that is linear in the strain, as happens near an instability. That was in r²SCAN at B3LYP's lattice, where the cells are first relaxed, so none was run in B3LYP."]}, "run_times": {"this_calculation": ["r²SCAN relaxation in a fixed cell for the elastic constants, 5 runs (8 atoms, 1,575 k-points): from 65 s (4 steps) to 3.9 min (9 steps) on 16 vCPUs, summing to 11 min."]}}